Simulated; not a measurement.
{"series": "MoOBr3* → MoOBr2* + Br*, on the clean faces of conductors", "what_changes": "the face", "about": "These values are gathered from the members' own records, and the series may have further members that aren't given here. A pair of members is compared in the methods that have both. The methods disagree on it if two put it in opposite orders, each by more than any stated margin, and it's otherwise too close to tell if one is within that margin. Signs are counted likewise. A percentage is null where the mean size is within the margin. Agreement between methods doesn't show that they're right.", "quantities": [{"quantity": "the reaction's energy, in eV", "methods_and_checks": ["Plane-wave PAW DFT. rev-vdW-DF2 made the structures and vibrations, from starts that learned potentials proposed, and r²SCAN+rVV10, optB88-vdW and RPBE are single points on those structures. optB88-vdW is close kin to rev-vdW-DF2, so their agreement shows little, and RPBE has no dispersion, so it binds large fragments too weakly. A star marks what is adsorbed. Each fragment is alone in its cell on a clean face, where a film that grows is crowded and rough. Energies are electronic, with no zero-point energy unless they say so. Against 9 binding energies of H, O and small molecules on Ru, Rh and Ir, derived from measurements, the mean absolute error was 0.33 eV (29% of the mean size) in rev-vdW-DF2, 0.49 (43%) in r²SCAN+rVV10, 0.33 (29%) in optB88-vdW and 0.29 (25%) in RPBE. In rev-vdW-DF2, all of them were too strong. RPBE's error is mostly that of NH₃ and two alkanes, which it binds too weakly or not at all. In rev-vdW-DF2, 7 differences between them of over 0.2 eV (0.61 on average) were 25% off, and 100% had the right sign. So rev-vdW-DF2 missed our pass mark (0.2 eV and 25%, with differences under 50% off and 85% right in sign). Trends between faces are barely tested. No measured case had a halogen, a precursor or a large ligand, or was on Mo or a compound. In all 26 whole reactions that were checked against tabulated enthalpies (of metal halides, carbonyls and RuO₄), all four methods put the way from the gaseous precursor to the film too far uphill, by a mean 1.6 to 1.9 eV a molecule (47% to 57% of the mean size). Their spread doesn't show this error, and how it's shared among the steps is unknown."], "members": [{"member": "Mo(110)", "rev-vdW-DF2": -0.09, "r²SCAN+rVV10": -0.11, "optB88-vdW": -0.08, "RPBE": -0.14}, {"member": "Mo(111)", "rev-vdW-DF2": -1.8, "r²SCAN+rVV10": -1.94, "optB88-vdW": -1.73, "RPBE": -1.86}, {"member": "Mo(321)", "note": "MoOBr2* has a pose 0.39 eV lower in rev-vdW-DF2 that counts as broken, though its Mo–Br distance is only 3.41 Å, so its energy depends on where a bond is taken to end.", "rev-vdW-DF2": -0.57, "r²SCAN+rVV10": -0.61, "optB88-vdW": -0.6, "RPBE": -0.71}, {"member": "Mo₃Si(110)", "rev-vdW-DF2": -0.24, "r²SCAN+rVV10": -0.21, "optB88-vdW": -0.22, "RPBE": -0.4}, {"member": "Mo₅Si₃(110)", "rev-vdW-DF2": -0.88, "r²SCAN+rVV10": -0.96, "optB88-vdW": -0.85, "RPBE": -0.72}, {"member": "hexagonal MoSi₂(10-11)", "note": "MoOBr3* moves an atom of the slab by 0.82 Å, so it doesn't simply lie on the face as that was cut. Br* moves an atom of the slab by 0.8 Å, so it doesn't simply lie on the face as that was cut.", "rev-vdW-DF2": -0.86, "r²SCAN+rVV10": -0.89, "optB88-vdW": -0.88, "RPBE": -0.88}, {"member": "tetragonal MoSi₂(110)", "rev-vdW-DF2": 0.11, "r²SCAN+rVV10": 0.07, "optB88-vdW": 0.02, "RPBE": 0.14}, {"member": "tetragonal MoSi₂(112)", "rev-vdW-DF2": -0.54, "r²SCAN+rVV10": -0.62, "optB88-vdW": -0.53, "RPBE": -0.74}, {"member": "β-Mo₂N(001)", "rev-vdW-DF2": 0.12, "r²SCAN+rVV10": 0.16, "optB88-vdW": 0.13, "RPBE": 0.13}], "agreement": {"margin": 0.05, "all methods but RPBE": {"on_each_member's_sign": {"agree": 8, "disagree": 0, "too_close_to_tell": 1}, "on_each_pair's_order": {"agree": 33, "disagree": 0, "too_close_to_tell": 3}}, "all methods": {"on_each_member's_sign": {"agree": 8, "disagree": 0, "too_close_to_tell": 1}, "on_each_pair's_order": {"agree": 31, "disagree": 1, "too_close_to_tell": 4}}, "r²SCAN+rVV10 against rev-vdW-DF2": {"on_each_member's_sign": {"agree": 9, "disagree": 0}, "on_each_pair's_order": {"agree": 33, "disagree": 0, "too_close_to_tell": 3}, "mean_difference": -0.04, "mean_absolute_difference_as_percent_of_the_mean_size": 9.6, "mean_absolute_difference_in_changes_between_members_as_percent_of_their_mean_size": 9.4}, "optB88-vdW against rev-vdW-DF2": {"on_each_member's_sign": {"agree": 8, "disagree": 0, "too_close_to_tell": 1}, "on_each_pair's_order": {"agree": 33, "disagree": 0, "too_close_to_tell": 3}, "mean_difference": 0.00111, "mean_absolute_difference_as_percent_of_the_mean_size": 5.6, "mean_absolute_difference_in_changes_between_members_as_percent_of_their_mean_size": 7.2}, "RPBE against rev-vdW-DF2": {"on_each_member's_sign": {"agree": 9, "disagree": 0}, "on_each_pair's_order": {"agree": 31, "disagree": 0, "too_close_to_tell": 5}, "mean_difference": -0.0478, "mean_absolute_difference_as_percent_of_the_mean_size": 15.9, "mean_absolute_difference_in_changes_between_members_as_percent_of_their_mean_size": 18.8}}}, {"quantity": "the barrier, as the rise from the reactants to the highest of them, the top and the products, in eV", "methods_and_checks": ["Plane-wave PAW DFT. rev-vdW-DF2 made the structures and vibrations, from starts that learned potentials proposed, and r²SCAN+rVV10, optB88-vdW and RPBE are single points on those structures. optB88-vdW is close kin to rev-vdW-DF2, so their agreement shows little, and RPBE has no dispersion, so it binds large fragments too weakly. A star marks what is adsorbed. Each fragment is alone in its cell on a clean face, where a film that grows is crowded and rough. Energies are electronic, with no zero-point energy unless they say so. Against 15 barriers of small molecules on Ru, Rh, Ir and NiAl, derived from measurements (three are those of functionals that match molecular beams, one of them RPBE), the mean absolute error was 0.41 eV (46% of the mean size) in rev-vdW-DF2, 0.50 (55%) in r²SCAN+rVV10, 0.35 (39%) in optB88-vdW and 0.16 (18%) in RPBE. On average rev-vdW-DF2 put the 7 from the gas 0.56 eV (77%) too low, the 5 splittings on the surface 0.29 eV (31%) too low and the 3 recombinations 0.28 eV (22%) too high. In rev-vdW-DF2, 29 differences between them of over 0.2 eV (0.87 on average) were 58% off, and 86% had the right sign. So rev-vdW-DF2 missed our pass mark (0.2 eV and 25%, with differences under 50% off and 85% right in sign). RPBE met it. Trends between faces are barely tested. No measured case had a halogen, a precursor or a large ligand, or was on Mo or a silicide. In all 26 whole reactions that were checked against tabulated enthalpies (of metal halides, carbonyls and RuO₄), all four methods put the way from the gaseous precursor to the film too far uphill, by a mean 1.6 to 1.9 eV a molecule (47% to 57% of the mean size). Their spread doesn't show this error, and how it's shared among the steps is unknown."]}]}